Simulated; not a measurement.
{"material": "amorphous Sn₇₅W₁₃In₁₂ oxide", "family": "amorphous oxide semiconductors", "design": {"base": "Sn", "second": "W", "second_percent": 13, "third": "In", "third_percent": 12, "fourth": null, "fourth_percent": 0}, "nominal_atomic_percent": {"In": 3.91, "O": 67.43, "Sn": 24.43, "W": 4.23}, "method": "One cell of this glass, which learned potentials quenched from the melt and DFT then relaxed. One cell's values scatter about the glass's. Springs kept the hot anions from pairing. So fast a quench leaves more disorder than a real glass has, and the composition may really crystallise or unmix. VASP then calculated the cells in r²SCAN+rVV10 at one k-point, without spin. A cell counts as relaxed if no force is over 0.15 eV/Å. A learned potential proposes how the ions follow a strain or a field, and directions in which it slides are pinned. That can leave one cell's modulus a fifth too high. The moduli are Voigt's averages, an upper bound. Neighbours are counted within 1.32 times the cation's usual distance to its three nearest anions, and their means are over the cations. The mean bond length averages each kind of bond's median. The formation energy is from the elements' crystals and molecules, whose runs had their own cutoff and k-meshes, with no correction. The electrons' responses are plain r²SCAN's. ε∞ is from our DFT code, by perturbation theory on a 3×3×3 mesh, with the cells as VASP had relaxed them. The ions' part of κ is VASP's, with Born charges from a finite field at one k-point. The spectrum is VASP's, of independent electrons on a 3×3×3 mesh, with the empty bands raised by HSE06's shift. Tauc's line is fitted where α is 30,000 to 200,000 per cm, and no gap is given where it ends well below the cells' lowest transitions. The index is at 633 nm, from our DFT code's ε∞, with that spectrum's dispersion.", "check_against_measurements": {"summary": "Against measurements on dense films and bulk glasses of oxides and oxynitrides, this method's mean error, and its root-mean-square error in a change, were: density 1% low and 5% (45 cases); Young's modulus 18% low and 21% (29 cases); index 1% high and 3% (34 cases); dielectric constant κ 3% low and 37% (76 cases); Tauc gap 13% low and 23% (31 cases, and 1 with no value). Over amorphous materials of all sorts, they were 1% high and 2% for 50 bond lengths, and 1% high and 13% for 53 coordination numbers. No formation energy or thermal conductivity was compared. Those cases had ε∞ from VASP's finite field at one k-point, so the index and κ with our DFT code's ε∞ haven't been compared with measurements.", "properties": {"density": {"bar": "met", "least_change_taken_as_resolved": "12%"}, "Young's modulus": {"bar": "missed, with an error in a change of 21% (23% among films), against a bar of 11% and 64% for predicting no change", "least_change_taken_as_resolved": "26%"}, "refractive index": {"bar": "missed, with an error in a change of 4.1% among films, against a bar of 3.5% and 19% for predicting no change", "least_change_taken_as_resolved": "7%"}, "dielectric constant κ": {"bar": "missed, with an error in a change of 37% (45% among films), against a bar of 15% and 90% for predicting no change", "least_change_taken_as_resolved": "57%"}, "mean bond length": {"bar": "missed, with an error in a change of 2.7% among films, against a bar of 2% and 22% for predicting no change", "least_change_taken_as_resolved": "4%"}, "mean coordination number": {"bar": "missed, with an error in a change of 13% (15% among films), against a bar of 10% and 69% for predicting no change", "least_change_taken_as_resolved": "17%"}}}, "atoms_in_the_cell": {"In": 4, "O": 66, "Sn": 24, "W": 4}, "density_g_per_cm3": 6.811, "youngs_modulus_gpa": 120.542, "mean_coordination": 5.938, "mean_bond_length_angstrom": 2.051, "formation_energy_ev_per_atom": -1.821, "static_dielectric_constant": 16.12, "refractive_index": 2.152, "tauc_gap_ev": 2.961, "bulk_modulus_gpa": 120.825, "shear_modulus_gpa": 45.19, "electronic_dielectric_constant": 4.41, "hse06_gap_between_levels_at_gamma_ev": 2.579, "failures": [], "structure_from_the_learned_potential": {"cubic_cell_side_angstrom": 10.754, "positions_angstrom": {"In": [[8.364, 6.908, 9.708], [3.842, 6.733, 4.987], [1.789, 2.308, 5.25], [6.118, 4.382, 10.124]], "O": [[0.821, 9.535, 4.013], [5.886, 3.971, 6.399], [8.055, 8.68, 6.395], [1.581, 4.142, 4.239], [6.779, 4.07, 3.698], [8.926, 0.273, 10.451], [1.282, 0.873, 10.448], [10.682, 10.693, 8.463], [1.393, 8.121, 1.74], [9.61, 2.712, 1.058], [4.228, 7.793, 3.197], [3.281, 3.655, 6.348], [4.154, 5.002, 3.89], [0.766, 5.463, 2.135], [9.728, 7.246, 3.937], [6.455, 0.297, 10.567], [7.085, 2.696, 9.221], [10.504, 3.38, 9.371], [0.498, 2.685, 6.911], [7.183, 6.941, 2.843], [3.964, 1.43, 0.065], [4.741, 9.19, 6.816], [8.915, 5.44, 0.495], [8.415, 9.398, 3.713], [10.693, 8.385, 6.897], [9.401, 8.589, 0.905], [7.964, 0.432, 7.509], [10.212, 4.793, 5.663], [6.697, 1.99, 5.147], [5.738, 7.406, 8.432], [2.378, 8.326, 7.323], [1.002, 5.987, 10.375], [3.08, 9.717, 4.994], [6.918, 3.357, 1.03], [3.857, 8.256, 0.657], [4.161, 9.603, 9.344], [1.689, 3.421, 0.963], [10.12, 10.588, 5.996], [5.909, 5.639, 1.045], [1.862, 7.049, 4.379], [5.962, 10.198, 4.603], [9.247, 4.593, 3.255], [5.12, 1.195, 7.385], [9.104, 1.854, 4.235], [6.91, 7.952, 0.055], [10.721, 10.545, 1.753], [9.077, 8.826, 8.974], [4.531, 4.62, 8.924], [3.002, 7.033, 9.344], [1.254, 1.696, 3.158], [4.017, 6.189, 7.012], [1.471, 5.422, 7.631], [5.858, 7.178, 5.455], [5.918, 9.526, 1.815], [3.83, 2.876, 2.471], [1.081, 8.504, 9.953], [8.512, 3.254, 6.874], [3.217, 5.876, 1.213], [7.917, 5.821, 5.77], [7.277, 5.412, 8.681], [8.028, 0.712, 2.075], [2.429, 3.109, 8.825], [2.099, 0.644, 6.787], [3.154, 10.495, 1.963], [9.9, 6.159, 8.434], [3.836, 1.737, 4.767]], "Sn": [[7.616, 5.023, 2.075], [10.711, 4.39, 0.449], [6.241, 5.893, 7.006], [2.527, 1.628, 1.398], [10.116, 1.529, 2.556], [4.613, 10.384, 0.421], [0.856, 7.273, 8.309], [0.28, 5.713, 4.088], [10.187, 4.304, 7.607], [7.724, 7.585, 4.704], [4.547, 0.167, 5.802], [7.666, 9.692, 0.715], [8.397, 3.904, 4.969], [5.553, 7.506, 1.672], [5.064, 3.317, 4.493], [7.816, 1.859, 0.141], [2.617, 8.977, 3.181], [2.635, 4.457, 2.546], [7.517, 0.466, 4.052], [10.17, 8.82, 2.775], [1.279, 9.656, 6.051], [6.802, 2.187, 7.295], [1.093, 1.607, 8.512], [10.678, 10.061, 10.438]], "W": [[3.083, 4.484, 7.866], [9.114, 9.815, 7.33], [4.177, 8.251, 8.195], [2.285, 7.146, 0.357]]}}, "structure_relaxed_by_dft": {"cubic_cell_side_angstrom": 10.753, "positions_angstrom": {"In": [[8.351, 6.905, 9.697], [3.834, 6.768, 4.996], [1.795, 2.31, 5.258], [6.13, 4.373, 10.124]], "O": [[0.815, 9.542, 4.018], [5.881, 3.97, 6.388], [8.063, 8.682, 6.383], [1.559, 4.123, 4.216], [6.771, 4.077, 3.697], [8.932, 0.27, 10.449], [1.307, 0.864, 10.449], [10.68, 10.691, 8.473], [1.386, 8.143, 1.736], [9.616, 2.716, 1.063], [4.212, 7.789, 3.18], [3.269, 3.681, 6.335], [4.134, 5.02, 3.912], [0.766, 5.498, 2.132], [9.723, 7.246, 3.941], [6.457, 0.283, 10.551], [7.094, 2.684, 9.227], [10.501, 3.386, 9.384], [0.501, 2.668, 6.919], [7.178, 6.941, 2.844], [3.989, 1.444, 0.065], [4.747, 9.188, 6.814], [8.904, 5.443, 0.496], [8.418, 9.404, 3.702], [10.683, 8.379, 6.905], [9.404, 8.584, 0.908], [7.961, 0.438, 7.495], [10.217, 4.783, 5.669], [6.688, 1.98, 5.141], [5.75, 7.405, 8.431], [2.375, 8.306, 7.315], [1.001, 5.983, 10.37], [3.086, 9.709, 4.989], [6.919, 3.349, 1.049], [3.844, 8.269, 0.66], [4.137, 9.594, 9.338], [1.678, 3.416, 0.988], [10.136, 10.586, 6.002], [5.899, 5.637, 1.042], [1.842, 7.056, 4.404], [5.956, 10.196, 4.587], [9.25, 4.59, 3.252], [5.112, 1.199, 7.387], [9.104, 1.858, 4.232], [6.907, 7.953, 0.057], [10.706, 10.555, 1.762], [9.069, 8.822, 8.97], [4.532, 4.621, 8.944], [3.016, 7.012, 9.349], [1.278, 1.676, 3.167], [4.024, 6.202, 7.021], [1.469, 5.422, 7.633], [5.86, 7.189, 5.449], [5.916, 9.527, 1.817], [3.86, 2.897, 2.477], [1.084, 8.5, 9.949], [8.506, 3.25, 6.872], [3.219, 5.876, 1.204], [7.918, 5.819, 5.756], [7.28, 5.396, 8.671], [8.005, 0.718, 2.069], [2.439, 3.104, 8.821], [2.121, 0.617, 6.806], [3.166, 10.508, 1.957], [9.887, 6.15, 8.429], [3.834, 1.739, 4.77]], "Sn": [[7.612, 5.023, 2.078], [10.704, 4.397, 0.454], [6.244, 5.891, 6.998], [2.556, 1.643, 1.405], [10.14, 1.547, 2.565], [4.618, 10.384, 0.405], [0.842, 7.263, 8.31], [0.274, 5.71, 4.094], [10.178, 4.285, 7.612], [7.725, 7.589, 4.698], [4.545, 0.164, 5.803], [7.67, 9.689, 0.719], [8.394, 3.908, 4.968], [5.551, 7.508, 1.667], [5.053, 3.328, 4.485], [7.816, 1.848, 0.156], [2.616, 8.999, 3.168], [2.636, 4.474, 2.548], [7.515, 0.466, 4.043], [10.179, 8.815, 2.774], [1.284, 9.636, 6.047], [6.8, 2.183, 7.299], [1.123, 1.585, 8.508], [10.686, 10.066, 10.448]], "W": [[3.091, 4.496, 7.873], [9.118, 9.817, 7.333], [4.175, 8.233, 8.186], [2.281, 7.153, 0.351]]}}, "run_times": ["r²SCAN response to a field in our DFT code, 4 runs (98 atoms): 28 to 36 s each on one H100."]}